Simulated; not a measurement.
{"formula": "WNiPd4", "space_group": "C2/c", "property": "Bader charges", "method": {"name": "r²SCAN, with Bader's analysis of the density", "program": "our DFT code", "known_error": "In our tests on over 100 crystals, our DFT code's and VASP's mean charges of an element differed by 0.01 e in the median, and by about 0.3 e at most, in perchlorates, where our DFT code's match a calculation with all the electrons."}, "notes": ["Sites are numbered by element in the order of the structure's list, and are given only where an element's atoms differ by 0.05 e or more.", "A Bader charge is not an oxidation state: in a salt it's usually smaller, and in an alloy it also counts how the atoms share the space.", "Our own script averages the atoms' charges, and gives any maximum of the density on a bond between two like atoms of a non-metal or metalloid to those atoms.", "Electrons between the atoms, as in an electride, count as an atom's unless the density has a maximum there.", "The values leave out spin–orbit coupling."], "caution": "The crystal's structure or ground state is in some doubt; see the notes after the results.", "structure": {"cell": {"a": 8.154, "b": 4.741, "c": 9.198, "beta": 106.75}, "sites": [["W", "4e", 0, 0.5846, 0.25], ["Ni", "4c", 0.25, 0.25, 0], ["Pd", "8f", 0.0795, 0.2585, 0.4969], ["Pd", "8f", 0.1696, 0.0729, 0.2502]], "relaxed_in": "r²SCAN", "starting_structure": "a calculated one from the Alexandria database"}, "values": {"mean_charges_e": {"W": 1.08, "Ni": 0.14, "Pd": -0.31}, "charges_of_unlike_sites_e": {"Pd1": -0.25, "Pd2": -0.36}, "mean_basin_volumes_Å3": {"W": 14.0, "Ni": 11.3, "Pd": 15.0}}, "ground_state": {"method": "r²SCAN", "program": "our DFT code", "energy_above_hull_meV_per_atom": 104, "magnetic_order": "ferromagnetic", "kind_of_order_is_decided_in_this_method": false}, "notes_on_the_results": {"notes": ["The remaining notes are on the crystal's structure and ground state.", "The magnetic order is undecided, since the lowest states are too close to rank with confidence. DFT often gives a metal weak moments that the real one lacks, so this one's may not be real.", "The moments vanish in a run with spin–orbit coupling, so the magnetic order that is given may exist only without it."]}, "run_times": {"this_property": ["Our DFT code, r²SCAN single point with Bader charges (12 atoms, 576 k-points, spin-polarised): 3.0 min on 16 vCPUs (Intel Xeon)."]}}